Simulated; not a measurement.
{"formula": "C26H16N8O2", "space_group": "P-1", "property": "band gap under pressure", "method": {"name": "r²SCAN+rVV10, from cells of slightly less and more volume with the shape and atoms relaxed, at 0 K", "program": "dft", "known_error": "In our tests of r²SCAN on nine mostly stiff crystals without moments, the gap's dE/d ln V was on average 1.0 eV from the measured one and its dE/dP 7 meV per GPa, though a soft crystal's error per GPa can be many times that."}, "caution": "Some of these results are doubtful; see the notes after them.", "values": {"gap_slope_with_pressure_meV_per_GPa": null, "gap_slope_with_log_volume_eV": null, "least_direct_gap_slope_with_log_volume_eV": null, "hydrostatic_bulk_modulus_GPa": null}, "structure": {"cell": {"a": 7.542, "b": 8.562, "c": 9.505, "alpha": 74.49, "beta": 80.13, "gamma": 61.67}, "sites": [["C", "2i", 0.0292, 0.2635, 0.1115], ["C", "2i", 0.0601, 0.939, 0.2186], ["C", "2i", 0.0804, 0.0947, 0.2127], ["C", "2i", 0.1307, 0.7975, 0.3382], ["C", "2i", 0.1717, 0.1058, 0.3254], ["C", "2i", 0.2238, 0.8092, 0.4492], ["C", "2i", 0.2474, 0.9608, 0.4451], ["C", "2i", 0.3054, 0.3461, 0.6555], ["C", "2i", 0.395, 0.3198, 0.7843], ["C", "2i", 0.4113, 0.0167, 0.8749], ["C", "2i", 0.4368, 0.4615, 0.7928], ["C", "2i", 0.4472, 0.1606, 0.8916], ["C", "2i", 0.4613, 0.8621, 0.9794], ["H", "2i", -0.0054, 0.9281, 0.131], ["H", "2i", 0.0713, 0.5642, 0.0696], ["H", "2i", 0.1174, 0.6746, 0.3476], ["H", "2i", 0.2027, 0.3306, 0.352], ["H", "2i", 0.2794, 0.6952, 0.5411], ["H", "2i", 0.3195, 0.9669, 0.5314], ["H", "2i", 0.3433, 0.0326, 0.7771], ["H", "2i", 0.4344, 0.7538, 0.965], ["O", "2i", 0.0573, 0.6883, 0.0132], ["N", "2i", 0.0808, 0.3685, 0.1588], ["N", "2i", 0.1703, 0.2706, 0.2883], ["N", "2i", 0.2353, 0.3675, 0.5485], ["N", "2i", 0.4711, 0.5793, 0.7943]], "relaxed_in": "r²SCAN+rVV10", "starting_structure": "a measured one from the Crystallography Open Database"}, "ground_state": {"method": "r²SCAN+rVV10", "program": "dft", "energy_above_hull_meV_per_atom": 307, "band_gap_eV": 0.3, "magnetic_order": "none"}, "notes_on_the_results": {"notes": ["Under pressure the cell's shape doesn't follow smoothly, so the numbers that follow may be far off, and don't count as results. With 1% less and more volume (steps of 0.01 in ln V), and the shape and atoms relaxed, the pressure changes by +0.14 and −0.12 GPa, which is a bulk modulus of 12.9 GPa. Each 1% of volume changes a by 0.58%, b by 0.17% and c by 0.20%, and the angles too. The r²SCAN+rVV10 gap changes by +3 meV when squeezed and by −3 meV when stretched, so dE/d ln V is −0.32 eV and dE/dP is 25.0 meV per GPa. The least direct gap changes by +10 meV when squeezed and by −10 meV when stretched, so its dE/d ln V is −0.98 eV and its dE/dP is 75.5 meV per GPa.", "The remaining notes are on the crystal's structure and ground state.", "Its volume ends 7% smaller than in the measured structure from which it began. The calculation leaves out thermal and zero-point expansion.", "In r²SCAN+rVV10, a gap as narrow as this crystal's is often half the real one, or less."]}, "run_times": {"this_property": ["r²SCAN+rVV10 relaxation in a fixed cell, 11 runs (52 atoms, 80 k-points): from 30 s (1 step) to 3.7 min (9 steps) on 16 vCPUs (Intel Xeon), summing to 17 min.", "r²SCAN+rVV10 single point with band energies, 3 runs (52 atoms, bands at 53 k-points): from 26 s to 29 s (both of those: 48 k-points) on 16 vCPUs (Intel Xeon), summing to 83 s.", "Together these used 5.0 vCPU-hours."]}}